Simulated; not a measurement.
{"formula": "BiSbO4", "space_group": "C2/c", "property": "point defect", "of": {"defect": "interstitial Bi"}, "method": {"name": "HSE06 supercell at one k-point, with the atoms held where r²SCAN left them after a search in PBEsol, and corrected for its size", "program": "VASP 6.6.1, with our DFT code for the band gap and the permittivities, and pydefect 0.10.1 for the correction", "known_error": "This sort of defect wasn't checked systematically, but donors' levels deeper than 0.1 eV were 0.3 eV from measured ones on average, and anion vacancies' 0.5 eV."}, "notes": ["Charges from +5 to +1 were calculated, in a supercell of 60 atoms whose images lie 9.5 Å apart. There, at one mean-value k-point, away from Γ, VASP relaxed 19 defect structures with PBEsol, and then, with r²SCAN, the best at each charge that the defect held. A relaxation stops, often at its first step in the second functional, once it is predicted to gain under 4 meV more in the first or 8 meV in the second, and that gain is counted. One that runs out of steps may have up to 50 meV left. The size correction (after Kumagai and Oba) uses a static permittivity of 15 to 25 by axis.", "Only its likeliest places were calculated, so a lower one may have been missed. Only the nearest neighbours are listed, so longer bonds may be left out.", "The remaining notes are on the crystal's structure and ground state.", "With spin–orbit coupling a gap in r²SCAN is usually too narrow, so it needn't be nearer the real one than the gap without."], "caution": "Some of these results are doubtful; see the notes after them.", "structure": {"cell": {"a": 12.056, "b": 4.917, "c": 5.507, "beta": 104.96}, "sites": [["Bi", "4e", 0, 0.2379, 0.25], ["Sb", "4c", 0.25, 0.25, 0], ["O", "8f", 0.0963, 0.0921, 0.9614], ["O", "8f", 0.1879, 0.4599, 0.6828]], "relaxed_in": "r²SCAN", "starting_structure": "a measured one from the Crystallography Open Database"}, "values": {"host_band_gap_eV": 4.29, "stable_charges": [5, 3, 1, 0], "further_charges_may_be_stable": true, "transition_levels": [{"charges": "+5/+3", "above_valence_band_eV": 0.35, "below_conduction_band_eV": 3.95}, {"charges": "+3/+1", "above_valence_band_eV": 3.2, "below_conduction_band_eV": 1.09}, {"charges": "+1/0", "above_valence_band_eV": null, "below_conduction_band_eV": null}]}, "ground_state": {"method": "r²SCAN", "program": "our DFT code", "energy_above_hull_meV_per_atom": 0, "magnetic_order": "none"}, "notes_on_the_results": {"notes": ["VASP then ran HSE06 on five of the defect's structures and on the perfect cell, with the atoms held. Those are the states that were stable in r²SCAN or might become so, and the hybrid hasn't tested any other charge. The valence-band top is the perfect cell's highest level, moved by r²SCAN's step from its k-point to the true top, and the gap of 4.3 eV is HSE06's by our DFT code. These values leave out spin–orbit coupling, which narrows the ground state's gap by 0.19 eV.", "As the Fermi level rises through the gap, the defect's charge goes from +5 to +3, then +1, then 0. (+5/+3) lies 0.35 eV above the valence-band top and 3.95 eV below the conduction-band bottom. It takes more than one electron at once (negative U), and there the charge +4 lies 0.35 eV higher. (+3/+1) lies 3.20 eV above the valence-band top and 1.09 eV below the conduction-band bottom. It takes more than one electron at once, but there the charge +2 lies 0.04 eV higher, so near that a negative U isn't shown. (+1/0) isn't settled: at a charge of 0, its electron might trap itself in so polar a crystal, and no distortion that would trap it was calculated. It isn't known whether the defect can turn negative.", "Counting from the valence-band top, the study from r²SCAN's energies, in the same gap, has (+5/+3) at 0.43 eV; (+3/+2) at 3.21 eV; (+2/+1) at 3.25 eV; (+1/0) not settled.", "At a charge of +3, it has 4 O at 2.08 to 2.28 Å, and one Bi atom has moved 1.5 Å away from it. At a charge of +1, it has 4 O at 2.20 to 2.64 Å, and one Bi atom has moved 1.4 Å away from it. At a charge of +5, it has 5 O at 2.06 to 2.23 Å, and one Bi atom has moved 1.4 Å away from it.", "At a charge of +1 at least one starting structure didn't settle, or rearranged the whole cell, and is left out. At a charge of +5 the correction for the cell's size is 4.1 eV. It takes the charge as a point, and hasn't been tested here at so high a charge, so what rests on that state is less sure than usual.", "In the study in r²SCAN, the last hole at a charge of +5 is bound hardly more deeply, if at all, than one that traps itself in the perfect crystal, which gains 0.43 eV with its self-interaction avoided. So it may belong or pass to the host, and that charge may not be stable. In such a compound of Bi, HSE06's gap may be too wide as well as too narrow, and the levels' depths err with it.", "The remaining notes are on the crystal's structure and ground state.", "Without spin–orbit coupling, a wide gap in r²SCAN of an oxide of Bi is typically within about 10% of the measured edge of absorption."]}, "run_times": {"this_property": ["Our DFT code, r²SCAN single point (12 atoms, 60 k-points): 7 s on 4 vCPUs (AMD EPYC).", "Our DFT code, HSE06 single point with band energies (12 atoms, 48 k-points, bands at 1 k-point): 37 s on 16 vCPUs (AMD EPYC).", "Our DFT code, r²SCAN single point with band energies (12 atoms, 120 k-points, bands at 4 k-points): 11 s on 4 vCPUs (AMD EPYC).", "Our DFT code, r²SCAN DFPT Γ-point phonons, permittivity and Born charges with their ground state (12 atoms, 60 k-points, further k-points of its own for the field's response): 15 s on 16 vCPUs (AMD EPYC).", "pydefect, finite-size charge corrections, 29 runs: 2 to 3 s each on 4 vCPUs (AMD EPYC), summing to 65 s.", "Its runs, timed or not, include those on the perfect crystal, and the semilocal search for the defect's structures."]}}